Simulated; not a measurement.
{"material": "HfGe on AlSb(001)", "family": "metallic compounds on III–V and II–VI semiconductors", "design": {"semiconductor": "AlSb", "face": "(001)", "contact": "HfGe"}, "name": "HfGe on AlSb(001)", "semiconductor": "AlSb", "semiconductor_face": "(001)", "contact": "HfGe", "contact_structure": "FeB type", "contact_space_group": "Pnma", "spin": "none, so any magnetic order is left out", "terminating_element": null, "segregated_element": null, "method": "Periodic cells of alternating semiconductor and contact, each with two interfaces and its own orientation of the contact, which takes the strain. The learned potential PET-MAD chose each cell's endings and arrangement. Our DFT code then relaxed all but the semiconductor's middle in r²SCAN (PAW, 480 eV). A barrier joins r²SCAN's Fermi level to the bulk's HSE06 band edges through the electrostatic potential in that middle, with spin–orbit coupling in the valence edge. It and the interface energy are means of the cell's two interfaces. The interface energy is against the bulk semiconductor and the strained contact, whose strain energy is the learned potential's, at the chemical potentials given, which are in the middle of any range that is left free, and against the pure element for any added atoms. That with no reservoir has each cell at the potentials that favour it least, of those that the two crystals allow. A relaxation has settled once its forces are under 0.12 eV/Å and the next step promises under 0.03 eV, or once they are under 0.35 eV/Å and two steps have gained under 0.03 eV.", "check_against_measurements": {"summary": "This method failed its comparison with measurements on such contacts. Against 47 published barriers of cleanly laid contacts on III–V crystals, nearly all pure metals and two on an antimony-covered face, it was 0.30 eV off (root mean square), and 0.19 eV too low on average. The difference between two contacts on one crystal was 0.22 eV off, which is worse than the 0.17 eV of predicting none, though the difference between two semiconductors under one metal did beat that. These compounds, the ordered alloys and interface energies are unchecked. So these values are this method's, and aren't known to be a real contact's.", "properties": {}}, "notes": ["every interface is clean and at 0 K; the search lets the outer 3 to 4 Å of each crystal mix, which for a reactive metal can take up most or all of the contact, as that may be only 11 Å thick", "the search is short and can miss the lowest arrangement, and the barriers have no image lowering or band bending", "the k-mesh is shifted to leave out the zone's centre, so states at a band's very edge aren't sampled; a negative barrier means that the Fermi level lies in the band, and its size is rough", "VASP supplied the band edges' small steps from the k-mesh to the true extrema, and the spin–orbit shift"], "caution": "Some of these results are doubtful; see the notes after them.", "electron_barrier_eV": 0.87, "hole_barrier_eV": 0.71, "hse06_band_gap_eV": 1.57, "interface_energy_J_per_m2": 0.99, "interface_energy_with_no_reservoir_J_per_m2": 1.33, "values_are": "means over the cells", "cells_without_a_result": 0, "barrier_standard_error_eV": 0.1, "barrier_standard_error_is": "from the 0.14 eV by which such a contact's cells usually scatter", "chemical_potentials_against_the_elements_eV": {"Al": -0.27, "Sb": -0.27, "Hf": -0.69, "Ge": -0.69}, "cells": [{"contact_face": "(011)", "contact_strains_percent": [4.5, -0.8], "area_angstrom2": 95.5, "formula": "Al41Ge32Hf40Sb45", "electron_barrier_eV": 0.9, "hole_barrier_eV": 0.67, "interface_energy_J_per_m2": 0.85, "rough_electron_barriers_at_the_semiconductors_upper_and_lower_faces_from_the_field_in_its_middle_eV": [0.76, 1.04], "k_mesh": [4, 4, 1], "largest_force_eV_per_angstrom": 0.073, "relaxation_settled": true, "thickest_mixed_layer_angstrom": 0.0, "contact_atoms": 72, "contact_atoms_over_3.6_angstrom_from_the_semiconductors": 53, "structure_from_the_learned_potential": {"lattice_angstrom": [[4.37, 8.74, 0.0], [-8.74, 4.37, 0.0], [-3.833, 3.017, 40.898]], "species": ["Hf", "Hf", "Hf", "Hf", "Ge", "Ge", "Ge", "Ge", "Ge", "Ge", "Ge", "Ge", "Hf", "Hf", "Hf", "Hf", "Hf", "Hf", "Hf", "Hf", "Al", "Sb", "Sb", "Sb", "Sb", "Sb", "Al", "Al", "Al", "Al", "Al", "Sb", "Sb", "Sb", "Sb", "Sb", "Al", "Al", "Al", "Al", "Al", "Sb", "Sb", "Sb", "Sb", "Sb", "Al", "Al", "Al", "Al", "Al", "Sb", "Sb", "Sb", "Sb", "Sb", "Al", "Al", "Al", "Al", "Al", "Sb", "Sb", "Sb", "Sb", "Sb", "Al", "Al", "Al", "Al", "Al", "Sb", "Sb", "Sb", "Sb", "Sb", "Al", "Al", "Al", "Al", "Al", "Sb", "Sb", "Sb", "Sb", "Sb", "Al", "Al", "Al", "Al", "Al", "Sb", "Sb", "Sb", "Sb", "Sb", "Al", "Al", "Al", "Al", "Al", "Sb", "Sb", "Sb", "Sb", "Sb", "Hf", "Hf", "Hf", "Hf", "Hf", "Hf", "Hf", "Hf", "Ge", "Ge", "Ge", "Ge", "Ge", "Ge", "Ge", "Ge", "Hf", "Hf", "Hf", "Hf", "Hf", "Hf", "Hf", "Hf", "Ge", "Ge", "Ge", "Ge", "Ge", "Ge", "Ge", "Ge", "Hf", "Hf", "Hf", "Hf", "Hf", "Hf", "Hf", "Hf", "Ge", "Ge", "Ge", "Ge", "Ge", "Ge", "Ge", "Ge", "Hf", "Hf", "Hf", "Hf"], "cartesian_positions_angstrom": [[1.789, 8.502, -17.732], [-1.878, 8.335, -17.727], [0.26, 1.747, -17.712], [-4.922, 6.238, -17.696], [1.802, 3.936, -16.961], [-0.312, 10.5, -16.923], [-2.344, 5.495, -16.894], [-4.438, 11.928, -16.885], [0.04, 6.889, -16.385], [-4.224, 8.522, -16.222], [-2.061, 2.114, -16.146], [-6.661, 4.628, -16.076], [-4.116, 4.033, -15.436], [-0.408, 4.22, -15.435], [2.495, 6.065, -15.396], [-2.542, 10.534, -15.258], [0.533, 9.021, -14.843], [-0.501, 0.444, -14.813], [-6.316, 6.918, -14.784], [-2.305, 7.147, -14.78], [-4.423, 8.753, -13.695], [0.13, 6.497, -13.214], [-4.635, 2.405, -13.089], [-4.249, 5.867, -13.003], [0.044, 2.686, -13.0], [-4.512, 11.376, -12.942], [2.172, 9.71, -12.553], [-6.527, 6.548, -11.554], [-2.016, 6.378, -11.462], [-2.276, 10.966, -11.438], [2.084, 6.467, -11.333], [-2.14, 4.062, -10.199], [-2.221, 8.682, -10.077], [2.125, 8.778, -10.04], [-6.576, 4.413, -9.96], [-6.504, 8.64, -9.927], [-4.244, 4.394, -8.573], [-0.095, 4.351, -8.534], [-0.053, 8.78, -8.49], [4.323, 8.786, -8.482], [-4.326, 8.726, -8.419], [-4.376, 2.229, -6.968], [-4.357, 6.524, -6.942], [-4.37, 10.953, -6.958], [-0.008, 2.208, -6.933], [0.002, 6.555, -6.988], [2.185, 6.555, -5.408], [-2.185, 2.185, -5.408], [-2.185, 6.555, -5.408], [-2.185, 10.925, -5.408], [-6.555, 6.555, -5.408], [2.185, 8.74, -3.863], [-2.185, 4.37, -3.863], [-2.185, 8.74, -3.863], [-6.555, 4.37, -3.863], [2.185, 4.37, -3.863], [-4.37, 8.74, -2.318], [0.0, 0.0, -2.318], [0.0, 4.37, -2.318], [0.0, 8.74, -2.318], [-4.37, 4.37, -2.318], [-4.37, 10.925, -0.772], [0.0, 2.185, -0.772], [0.0, 6.555, -0.772], [-4.37, 2.185, -0.772], [-4.37, 6.555, -0.772], [-2.185, 6.555, 0.772], [-2.185, 10.925, 0.772], [-6.555, 6.555, 0.772], [2.185, 6.555, 0.772], [-2.185, 2.185, 0.772], [-2.185, 8.74, 2.318], [-6.555, 4.37, 2.318], [2.185, 4.37, 2.318], [2.185, 8.74, 2.318], [-2.185, 4.37, 2.318], [0.0, 4.37, 3.863], [0.0, 8.74, 3.863], [-4.37, 4.37, 3.863], [-4.37, 8.74, 3.863], [-4.37, 13.11, 3.863], [0.0, 6.555, 5.408], [-4.37, 2.185, 5.408], [-4.37, 6.555, 5.408], [-4.37, 10.925, 5.408], [0.0, 2.185, 5.408], [-6.554, 6.544, 6.927], [2.193, 6.593, 6.967], [-2.18, 2.154, 6.948], [-2.188, 6.628, 6.92], [-2.2, 10.858, 6.948], [-2.19, 4.415, 8.386], [-6.636, 4.331, 8.431], [-6.443, 8.734, 8.454], [-2.138, 8.722, 8.597], [2.172, 8.759, 8.595], [0.04, 4.506, 9.803], [-4.403, 4.242, 9.829], [4.388, 8.766, 10.11], [-4.337, 8.665, 10.124], [0.014, 8.787, 10.22], [-0.197, 2.465, 11.409], [-4.721, 6.266, 11.502], [0.509, 6.446, 11.572], [-4.319, 10.906, 11.673], [-4.539, 2.408, 11.782], [-4.0, 8.411, 13.27], [-0.474, 8.507, 13.296], [-6.958, 6.149, 13.322], [-2.052, 1.591, 13.341], [-0.337, 4.779, 13.873], [2.499, 6.834, 13.902], [-2.446, 11.308, 13.936], [-3.969, 4.573, 13.943], [-2.361, 6.716, 14.559], [-6.554, 8.449, 14.569], [-0.154, 0.133, 14.592], [-0.013, 10.574, 14.925], [-2.045, 3.285, 15.376], [-4.312, 9.884, 15.436], [-6.204, 4.779, 15.45], [0.241, 6.99, 15.422], [-4.671, 6.99, 16.18], [0.48, 2.447, 16.18], [1.893, 9.13, 16.239], [-1.805, 8.972, 16.24], [-1.636, 5.432, 16.977], [-3.804, 12.007, 17.025], [-4.543, 3.386, 17.085], [1.953, 5.537, 16.98], [-4.269, 9.125, 17.854], [-2.03, 2.552, 17.86], [-0.088, 7.583, 17.867], [-6.631, 5.408, 17.876], [0.218, 4.023, 18.435], [-1.948, 10.585, 18.466], [-3.917, 5.633, 18.459], [2.626, 7.756, 18.472], [0.58, 9.794, 19.337], [-5.999, 7.618, 19.325], [-2.397, 7.754, 19.316], [-0.2, 1.174, 19.333], [0.687, 6.188, 20.06], [-5.844, 4.005, 20.08], [-2.271, 4.135, 20.068], [-4.448, 10.697, 20.069], [-1.92, 9.916, 20.932], [0.246, 3.354, 20.926], [2.24, 8.345, 20.94], [-4.329, 6.14, 20.928], [-6.214, 9.205, 21.536], [-3.983, 2.623, 21.548], [-1.61, 6.344, 21.513], [-8.139, 4.167, 21.539], [-1.47, 1.834, 22.418], [-3.696, 8.374, 22.319], [-0.079, 8.49, 22.374], [-6.628, 6.352, 22.382]]}, "structure_relaxed_in_r2scan": {"lattice_angstrom": [[4.37, 8.74, 0.0], [-8.74, 4.37, 0.0], [-3.798, 3.025, 40.961]], "species": ["Hf", "Hf", "Hf", "Hf", "Ge", "Ge", "Ge", "Ge", "Ge", "Ge", "Ge", "Ge", "Hf", "Hf", "Hf", "Hf", "Hf", "Hf", "Hf", "Hf", "Al", "Sb", "Sb", "Sb", "Sb", "Sb", "Al", "Al", "Al", "Al", "Al", "Sb", "Sb", "Sb", "Sb", "Sb", "Al", "Al", "Al", "Al", "Al", "Sb", "Sb", "Sb", "Sb", "Sb", "Al", "Al", "Al", "Al", "Al", "Sb", "Sb", "Sb", "Sb", "Sb", "Al", "Al", "Al", "Al", "Al", "Sb", "Sb", "Sb", "Sb", "Sb", "Al", "Al", "Al", "Al", "Al", "Sb", "Sb", "Sb", "Sb", "Sb", "Al", "Al", "Al", "Al", "Al", "Sb", "Sb", "Sb", "Sb", "Sb", "Al", "Al", "Al", "Al", "Al", "Sb", "Sb", "Sb", "Sb", "Sb", "Al", "Al", "Al", "Al", "Al", "Sb", "Sb", "Sb", "Sb", "Sb", "Hf", "Hf", "Hf", "Hf", "Hf", "Hf", "Hf", "Hf", "Ge", "Ge", "Ge", "Ge", "Ge", "Ge", "Ge", "Ge", "Hf", "Hf", "Hf", "Hf", "Hf", "Hf", "Hf", "Hf", "Ge", "Ge", "Ge", "Ge", "Ge", "Ge", "Ge", "Ge", "Hf", "Hf", "Hf", "Hf", "Hf", "Hf", "Hf", "Hf", "Ge", "Ge", "Ge", "Ge", "Ge", "Ge", "Ge", "Ge", "Hf", "Hf", "Hf", "Hf"], "cartesian_positions_angstrom": [[1.766, 8.474, -17.737], [-1.888, 8.335, -17.755], [0.252, 1.738, -17.745], [-4.913, 6.241, -17.732], [1.776, 3.928, -16.954], [-0.292, 10.497, -16.904], [-2.335, 5.513, -16.887], [-4.44, 11.921, -16.891], [0.026, 6.859, -16.391], [-4.22, 8.514, -16.253], [-2.063, 2.124, -16.178], [-6.662, 4.636, -16.13], [-4.124, 4.049, -15.421], [-0.427, 4.21, -15.403], [2.488, 6.058, -15.4], [-2.53, 10.507, -15.28], [0.529, 8.998, -14.845], [-0.554, 0.42, -14.825], [-6.256, 6.904, -14.814], [-2.294, 7.194, -14.805], [-4.43, 8.771, -13.736], [0.126, 6.452, -13.244], [-4.709, 2.384, -13.113], [-4.225, 5.91, -12.99], [0.14, 2.604, -13.019], [-4.504, 11.4, -12.946], [2.159, 9.81, -12.566], [-6.474, 6.541, -11.52], [-2.007, 6.368, -11.448], [-2.302, 10.958, -11.419], [2.077, 6.468, -11.364], [-2.144, 4.059, -10.17], [-2.214, 8.67, -10.062], [2.127, 8.785, -10.064], [-6.57, 4.404, -9.932], [-6.503, 8.653, -9.919], [-4.242, 4.394, -8.547], [-0.088, 4.357, -8.52], [-0.037, 8.778, -8.494], [4.318, 8.785, -8.484], [-4.326, 8.729, -8.416], [-4.374, 2.221, -6.956], [-4.361, 6.53, -6.929], [-4.37, 10.955, -6.948], [-0.009, 2.207, -6.926], [0.002, 6.561, -6.973], [2.185, 6.555, -5.408], [-2.185, 2.185, -5.408], [-2.185, 6.555, -5.408], [-2.185, 10.925, -5.408], [-6.555, 6.555, -5.408], [2.185, 8.74, -3.863], [-2.185, 4.37, -3.863], [-2.185, 8.74, -3.863], [-6.555, 4.37, -3.863], [2.185, 4.37, -3.863], [-4.37, 8.74, -2.318], [0.0, 0.0, -2.318], [0.0, 4.37, -2.318], [0.0, 8.74, -2.318], [-4.37, 4.37, -2.318], [-4.37, 10.925, -0.772], [0.0, 2.185, -0.772], [0.0, 6.555, -0.772], [-4.37, 2.185, -0.772], [-4.37, 6.555, -0.772], [-2.185, 6.555, 0.772], [-2.185, 10.925, 0.772], [-6.555, 6.555, 0.772], [2.185, 6.555, 0.772], [-2.185, 2.185, 0.772], [-2.185, 8.74, 2.318], [-6.555, 4.37, 2.318], [2.185, 4.37, 2.318], [2.185, 8.74, 2.318], [-2.185, 4.37, 2.318], [0.0, 4.37, 3.863], [0.0, 8.74, 3.863], [-4.37, 4.37, 3.863], [-4.37, 8.74, 3.863], [-4.37, 13.11, 3.863], [0.0, 6.555, 5.408], [-4.37, 2.185, 5.408], [-4.37, 6.555, 5.408], [-4.37, 10.925, 5.408], [0.0, 2.185, 5.408], [-6.552, 6.546, 6.927], [2.192, 6.588, 6.962], [-2.177, 2.171, 6.949], [-2.19, 6.62, 6.929], [-2.198, 10.867, 6.954], [-2.196, 4.417, 8.4], [-6.642, 4.338, 8.429], [-6.44, 8.734, 8.446], [-2.135, 8.723, 8.592], [2.167, 8.763, 8.57], [0.05, 4.502, 9.806], [-4.416, 4.212, 9.845], [4.368, 8.748, 10.101], [-4.332, 8.688, 10.124], [0.034, 8.773, 10.214], [-0.224, 2.447, 11.384], [-4.747, 6.275, 11.483], [0.486, 6.437, 11.567], [-4.31, 10.91, 11.676], [-4.546, 2.364, 11.798], [-4.005, 8.361, 13.28], [-0.51, 8.513, 13.3], [-6.982, 6.165, 13.312], [-2.057, 1.561, 13.336], [-0.366, 4.799, 13.856], [2.498, 6.818, 13.861], [-2.43, 11.277, 13.928], [-3.972, 4.574, 13.903], [-2.379, 6.701, 14.614], [-6.572, 8.45, 14.583], [-0.165, 0.134, 14.575], [-0.003, 10.583, 14.907], [-2.068, 3.261, 15.351], [-4.314, 9.876, 15.416], [-6.218, 4.769, 15.418], [0.227, 6.997, 15.388], [-4.698, 6.987, 16.192], [0.462, 2.439, 16.18], [1.901, 9.128, 16.247], [-1.791, 9.005, 16.249], [-1.648, 5.407, 16.965], [-3.812, 12.014, 16.989], [-4.541, 3.391, 17.071], [1.951, 5.543, 16.962], [-4.264, 9.139, 17.872], [-2.016, 2.557, 17.87], [-0.101, 7.573, 17.857], [-6.622, 5.408, 17.869], [0.228, 4.016, 18.434], [-1.954, 10.6, 18.473], [-3.913, 5.631, 18.475], [2.632, 7.761, 18.475], [0.578, 9.795, 19.338], [-5.995, 7.628, 19.338], [-2.387, 7.748, 19.347], [-0.183, 1.168, 19.359], [0.683, 6.198, 20.053], [-5.833, 4.027, 20.092], [-2.243, 4.127, 20.092], [-4.432, 10.705, 20.102], [-1.902, 9.92, 20.975], [0.269, 3.359, 20.961], [2.248, 8.347, 20.968], [-4.313, 6.146, 20.962], [-6.22, 9.208, 21.56], [-3.966, 2.609, 21.566], [-1.603, 6.345, 21.556], [-8.119, 4.19, 21.583], [-1.438, 1.834, 22.46], [-3.68, 8.384, 22.366], [-0.066, 8.479, 22.427], [-6.59, 6.379, 22.437]]}}, {"contact_face": "(010)", "contact_strains_percent": [5.6, -2.6], "area_angstrom2": 114.6, "formula": "Al50Ge48Hf50Sb48", "electron_barrier_eV": 0.83, "hole_barrier_eV": 0.74, "interface_energy_J_per_m2": 1.12, "rough_electron_barriers_at_the_semiconductors_upper_and_lower_faces_from_the_field_in_its_middle_eV": [0.96, 0.7], "k_mesh": [4, 2, 1], "largest_force_eV_per_angstrom": 0.056, "relaxation_settled": true, "thickest_mixed_layer_angstrom": 0.6, "contact_atoms": 98, "contact_atoms_over_3.6_angstrom_from_the_semiconductors": 65, "structure_from_the_learned_potential": {"lattice_angstrom": [[8.74, 0.0, 0.0], [0.0, 13.11, 0.0], [-2.733, -1.014, 40.659]], "species": ["Ge", "Hf", "Ge", "Ge", "Hf", "Ge", "Hf", "Ge", "Hf", "Ge", "Hf", "Hf", "Hf", "Hf", "Hf", "Hf", "Ge", "Ge", "Hf", "Hf", "Ge", "Ge", "Ge", "Ge", "Al", "Al", "Al", "Al", "Hf", "Hf", "Sb", "Sb", "Sb", "Sb", "Sb", "Sb", "Al", "Al", "Al", "Al", "Al", "Al", "Sb", "Sb", "Sb", "Sb", "Sb", "Sb", "Al", "Al", "Al", "Al", "Al", "Al", "Sb", "Sb", "Sb", "Sb", "Sb", "Sb", "Al", "Al", "Al", "Al", "Al", "Al", "Sb", "Sb", "Sb", "Sb", "Sb", "Sb", "Al", "Al", "Al", "Al", "Al", "Al", "Sb", "Sb", "Sb", "Sb", "Sb", "Sb", "Al", "Al", "Al", "Al", "Al", "Al", "Sb", "Sb", "Sb", "Sb", "Sb", "Sb", "Al", "Al", "Al", "Al", "Al", "Al", "Sb", "Sb", "Sb", "Sb", "Sb", "Sb", "Al", "Al", "Al", "Al", "Al", "Al", "Sb", "Sb", "Sb", "Sb", "Sb", "Sb", "Al", "Al", "Al", "Al", "Hf", "Ge", "Ge", "Ge", "Ge", "Ge", "Ge", "Hf", "Hf", "Hf", "Hf", "Hf", "Hf", "Ge", "Hf", "Hf", "Hf", "Hf", "Hf", "Ge", "Ge", "Ge", "Ge", "Ge", "Ge", "Ge", "Ge", "Ge", "Ge", "Ge", "Hf", "Hf", "Hf", "Hf", "Hf", "Hf", "Hf", "Hf", "Hf", "Hf", "Hf", "Hf", "Ge", "Ge", "Ge", "Ge", "Ge", "Ge", "Ge", "Ge", "Ge", "Ge", "Ge", "Ge", "Hf", "Hf", "Hf", "Hf", "Hf", "Hf", "Hf", "Hf", "Hf", "Hf", "Hf", "Hf", "Ge", "Ge", "Ge", "Ge", "Ge", "Ge"], "cartesian_positions_angstrom": [[7.971, 0.307, -14.997], [8.548, 10.797, -14.964], [2.154, 9.061, -14.92], [2.702, 1.712, -14.958], [3.423, 11.967, -14.967], [5.001, 4.676, -14.908], [5.665, 2.059, -14.952], [5.603, 10.442, -14.925], [0.53, 3.228, -14.926], [8.501, 6.085, -14.863], [2.727, 6.416, -14.798], [6.325, 7.626, -14.799], [1.227, 0.342, -13.108], [6.313, 12.386, -13.1], [6.971, 4.649, -13.046], [0.5, 8.091, -13.037], [1.757, 10.744, -13.045], [7.671, 1.93, -13.057], [3.365, 3.614, -13.013], [4.115, 9.124, -13.008], [4.043, 0.872, -12.961], [1.023, 5.135, -12.858], [6.951, 9.62, -12.852], [4.732, 6.365, -12.791], [3.72, 11.738, -11.768], [6.871, 7.158, -11.598], [2.597, 6.746, -11.569], [5.662, 2.411, -11.576], [0.53, 2.968, -11.259], [8.531, 11.052, -11.174], [1.794, 8.981, -10.142], [1.81, 0.275, -10.208], [6.378, 0.054, -10.201], [2.762, 4.476, -10.102], [6.932, 4.57, -10.088], [6.514, 9.064, -9.804], [4.178, 13.106, -8.65], [0.386, 4.327, -8.556], [8.537, 13.049, -8.492], [4.16, 8.86, -8.553], [4.76, 4.378, -8.39], [8.631, 8.619, -8.307], [4.388, 2.14, -6.995], [4.385, 6.636, -6.997], [4.297, 10.997, -6.988], [0.014, 2.163, -6.989], [0.035, 6.41, -6.918], [-0.012, 10.896, -6.921], [6.555, 10.925, -5.408], [6.555, 2.185, -5.408], [6.555, 6.555, -5.408], [2.185, 10.925, -5.408], [2.185, 2.185, -5.408], [2.185, 6.555, -5.408], [6.555, 0.0, -3.863], [6.555, 4.37, -3.863], [6.555, 8.74, -3.863], [2.185, 0.0, -3.863], [2.185, 4.37, -3.863], [2.185, 8.74, -3.863], [0.0, 8.74, -2.318], [0.0, 13.11, -2.318], [0.0, 4.37, -2.318], [4.37, 8.74, -2.318], [4.37, 13.11, -2.318], [4.37, 4.37, -2.318], [0.0, 10.925, -0.772], [0.0, 2.185, -0.772], [0.0, 6.555, -0.772], [4.37, 10.925, -0.772], [4.37, 2.185, -0.772], [4.37, 6.555, -0.772], [2.185, 6.555, 0.772], [2.185, 10.925, 0.772], [2.185, 2.185, 0.772], [6.555, 6.555, 0.772], [6.555, 10.925, 0.772], [6.555, 2.185, 0.772], [2.185, 8.74, 2.318], [2.185, 0.0, 2.318], [2.185, 4.37, 2.318], [6.555, 8.74, 2.318], [6.555, 0.0, 2.318], [6.555, 4.37, 2.318], [4.37, 4.37, 3.863], [4.37, 8.74, 3.863], [4.37, 13.11, 3.863], [0.0, 4.37, 3.863], [0.0, 8.74, 3.863], [0.0, 13.11, 3.863], [4.37, 6.555, 5.408], [4.37, 10.925, 5.408], [4.37, 2.185, 5.408], [0.0, 6.555, 5.408], [0.0, 10.925, 5.408], [0.0, 2.185, 5.408], [6.551, 2.175, 6.931], [6.545, 6.562, 6.925], [6.559, 10.873, 6.937], [2.194, 2.181, 6.965], [2.184, 6.526, 6.976], [2.185, 10.971, 6.97], [6.643, 13.077, 8.427], [6.344, 4.378, 8.434], [2.195, 8.757, 8.485], [6.624, 8.705, 8.515], [2.312, 0.035, 8.573], [2.083, 4.337, 8.567], [8.506, 4.485, 9.93], [4.395, 8.652, 9.987], [0.049, 0.11, 10.017], [4.574, 13.069, 10.099], [0.058, 8.764, 10.108], [4.26, 4.279, 10.157], [8.053, 2.319, 11.434], [5.01, 10.768, 11.531], [0.496, 11.04, 11.534], [4.048, 6.53, 11.562], [8.668, 6.553, 11.631], [4.466, 2.059, 11.791], [1.723, 2.187, 12.345], [6.31, 7.082, 12.983], [2.978, 11.677, 13.005], [7.268, 12.12, 13.069], [6.497, 2.024, 14.092], [5.88, 4.78, 14.132], [8.217, 8.333, 14.201], [0.176, 0.692, 14.215], [2.32, 3.905, 14.2], [2.96, 9.265, 14.234], [5.159, 12.6, 14.311], [8.751, 5.505, 14.375], [5.808, 9.832, 14.402], [3.687, 6.525, 14.427], [2.975, 1.11, 14.472], [0.696, 10.874, 14.494], [6.521, 6.925, 16.118], [7.23, 4.042, 16.12], [4.283, 3.756, 16.195], [3.592, 11.299, 16.221], [0.717, 2.62, 16.208], [1.36, 8.082, 16.236], [7.209, 12.427, 16.242], [4.986, 1.143, 16.245], [4.333, 8.476, 16.264], [1.971, 5.462, 16.248], [1.414, 12.842, 16.266], [7.763, 9.766, 16.304], [8.103, 8.009, 18.141], [2.329, 3.686, 18.136], [5.214, 12.411, 18.132], [2.846, 9.419, 18.156], [5.809, 5.062, 18.111], [8.696, 0.708, 18.125], [-0.002, 5.397, 18.121], [2.952, 1.064, 18.134], [5.82, 9.782, 18.182], [3.619, 6.561, 18.146], [6.549, 2.239, 18.145], [0.679, 10.943, 18.158], [1.336, 8.096, 20.049], [4.284, 3.758, 20.041], [7.189, 12.479, 20.027], [6.493, 6.945, 20.056], [0.69, 2.599, 20.029], [3.595, 11.321, 20.037], [7.258, 4.119, 20.049], [1.436, 12.847, 20.026], [4.316, 8.446, 20.054], [1.969, 5.481, 20.037], [4.92, 1.133, 20.031], [7.804, 9.847, 20.05], [8.114, 8.032, 21.953], [2.311, 3.69, 21.94], [5.216, 12.417, 21.918], [2.846, 9.424, 21.929], [5.77, 5.063, 21.967], [8.697, 0.707, 21.91], [0.022, 5.418, 21.964], [2.941, 1.066, 21.917], [5.827, 9.782, 21.936], [3.582, 6.558, 21.963], [6.53, 2.231, 21.942], [0.687, 10.954, 21.926], [1.351, 8.115, 23.846], [4.259, 3.756, 23.874], [7.194, 12.494, 23.791], [6.502, 6.956, 23.873], [0.676, 2.598, 23.822], [3.583, 11.318, 23.804], [7.255, 4.127, 23.874], [1.429, 12.852, 23.802], [4.311, 8.444, 23.838], [1.971, 5.494, 23.916], [4.904, 1.135, 23.821], [7.798, 9.861, 23.819]]}, "structure_relaxed_in_r2scan": {"lattice_angstrom": [[8.74, 0.0, 0.0], [0.0, 13.11, 0.0], [-2.746, -0.977, 40.798]], "species": ["Ge", "Hf", "Ge", "Ge", "Hf", "Ge", "Hf", "Ge", "Hf", "Ge", "Hf", "Hf", "Hf", "Hf", "Hf", "Hf", "Ge", "Ge", "Hf", "Hf", "Ge", "Ge", "Ge", "Ge", "Al", "Al", "Al", "Al", "Hf", "Hf", "Sb", "Sb", "Sb", "Sb", "Sb", "Sb", "Al", "Al", "Al", "Al", "Al", "Al", "Sb", "Sb", "Sb", "Sb", "Sb", "Sb", "Al", "Al", "Al", "Al", "Al", "Al", "Sb", "Sb", "Sb", "Sb", "Sb", "Sb", "Al", "Al", "Al", "Al", "Al", "Al", "Sb", "Sb", "Sb", "Sb", "Sb", "Sb", "Al", "Al", "Al", "Al", "Al", "Al", "Sb", "Sb", "Sb", "Sb", "Sb", "Sb", "Al", "Al", "Al", "Al", "Al", "Al", "Sb", "Sb", "Sb", "Sb", "Sb", "Sb", "Al", "Al", "Al", "Al", "Al", "Al", "Sb", "Sb", "Sb", "Sb", "Sb", "Sb", "Al", "Al", "Al", "Al", "Al", "Al", "Sb", "Sb", "Sb", "Sb", "Sb", "Sb", "Al", "Al", "Al", "Al", "Hf", "Ge", "Ge", "Ge", "Ge", "Ge", "Ge", "Hf", "Hf", "Hf", "Hf", "Hf", "Hf", "Ge", "Hf", "Hf", "Hf", "Hf", "Hf", "Ge", "Ge", "Ge", "Ge", "Ge", "Ge", "Ge", "Ge", "Ge", "Ge", "Ge", "Hf", "Hf", "Hf", "Hf", "Hf", "Hf", "Hf", "Hf", "Hf", "Hf", "Hf", "Hf", "Ge", "Ge", "Ge", "Ge", "Ge", "Ge", "Ge", "Ge", "Ge", "Ge", "Ge", "Ge", "Hf", "Hf", "Hf", "Hf", "Hf", "Hf", "Hf", "Hf", "Hf", "Hf", "Hf", "Hf", "Ge", "Ge", "Ge", "Ge", "Ge", "Ge"], "cartesian_positions_angstrom": [[7.989, 0.298, -15.048], [8.572, 10.785, -15.013], [2.161, 9.038, -14.99], [2.705, 1.685, -14.995], [3.432, 11.953, -15.023], [5.04, 4.643, -14.942], [5.684, 2.028, -14.99], [5.636, 10.455, -14.972], [0.547, 3.221, -15.0], [8.503, 6.078, -14.909], [2.749, 6.386, -14.856], [6.354, 7.641, -14.858], [1.227, 0.317, -13.148], [6.355, 12.369, -13.095], [7.015, 4.665, -13.052], [0.53, 8.064, -13.062], [1.803, 10.695, -13.055], [7.686, 1.962, -13.11], [3.376, 3.571, -13.043], [4.143, 9.116, -13.114], [4.064, 0.842, -12.982], [1.054, 5.123, -12.893], [7.009, 9.604, -12.909], [4.778, 6.35, -12.852], [3.761, 11.702, -11.811], [6.908, 7.192, -11.605], [2.657, 6.748, -11.635], [5.665, 2.448, -11.599], [0.554, 2.924, -11.295], [8.572, 11.047, -11.192], [1.749, 8.962, -10.122], [1.802, 0.298, -10.222], [6.382, 0.068, -10.218], [2.722, 4.473, -10.114], [6.947, 4.619, -10.071], [6.484, 9.097, -9.814], [4.172, 13.125, -8.669], [0.364, 4.349, -8.528], [8.523, 13.064, -8.504], [4.121, 8.852, -8.586], [4.748, 4.377, -8.424], [8.588, 8.622, -8.3], [4.387, 2.148, -6.991], [4.379, 6.628, -7.004], [4.291, 10.996, -7.002], [0.013, 2.155, -6.98], [0.033, 6.423, -6.887], [-0.02, 10.905, -6.914], [6.555, 10.925, -5.408], [6.555, 2.185, -5.408], [6.555, 6.555, -5.408], [2.185, 10.925, -5.408], [2.185, 2.185, -5.408], [2.185, 6.555, -5.408], [6.555, 0.0, -3.863], [6.555, 4.37, -3.863], [6.555, 8.74, -3.863], [2.185, 0.0, -3.863], [2.185, 4.37, -3.863], [2.185, 8.74, -3.863], [0.0, 8.74, -2.318], [0.0, 13.11, -2.318], [0.0, 4.37, -2.318], [4.37, 8.74, -2.318], [4.37, 13.11, -2.318], [4.37, 4.37, -2.318], [0.0, 10.925, -0.772], [0.0, 2.185, -0.772], [0.0, 6.555, -0.772], [4.37, 10.925, -0.772], [4.37, 2.185, -0.772], [4.37, 6.555, -0.772], [2.185, 6.555, 0.772], [2.185, 10.925, 0.772], [2.185, 2.185, 0.772], [6.555, 6.555, 0.772], [6.555, 10.925, 0.772], [6.555, 2.185, 0.772], [2.185, 8.74, 2.318], [2.185, 0.0, 2.318], [2.185, 4.37, 2.318], [6.555, 8.74, 2.318], [6.555, 0.0, 2.318], [6.555, 4.37, 2.318], [4.37, 4.37, 3.863], [4.37, 8.74, 3.863], [4.37, 13.11, 3.863], [0.0, 4.37, 3.863], [0.0, 8.74, 3.863], [0.0, 13.11, 3.863], [4.37, 6.555, 5.408], [4.37, 10.925, 5.408], [4.37, 2.185, 5.408], [0.0, 6.555, 5.408], [0.0, 10.925, 5.408], [0.0, 2.185, 5.408], [6.549, 2.181, 6.936], [6.539, 6.55, 6.927], [6.556, 10.877, 6.938], [2.197, 2.18, 6.964], [2.182, 6.538, 6.971], [2.181, 10.957, 6.973], [6.627, 13.079, 8.421], [6.329, 4.374, 8.442], [2.143, 8.748, 8.49], [6.59, 8.698, 8.494], [2.312, 0.024, 8.553], [2.089, 4.348, 8.538], [8.514, 4.476, 9.914], [4.36, 8.647, 9.969], [0.045, 0.119, 9.988], [4.567, 13.023, 10.108], [-0.005, 8.762, 10.13], [4.233, 4.255, 10.176], [8.055, 2.323, 11.396], [5.02, 10.718, 11.517], [0.443, 11.056, 11.509], [4.02, 6.534, 11.56], [8.639, 6.538, 11.628], [4.423, 2.006, 11.791], [1.667, 2.241, 12.421], [6.308, 7.119, 13.021], [3.034, 11.619, 13.043], [7.278, 12.165, 13.09], [6.49, 2.028, 14.041], [5.9, 4.791, 14.128], [8.263, 8.325, 14.233], [0.157, 0.688, 14.228], [2.303, 3.906, 14.217], [2.994, 9.262, 14.244], [5.182, 12.566, 14.308], [8.768, 5.514, 14.38], [5.854, 9.816, 14.382], [3.704, 6.542, 14.408], [3.012, 1.11, 14.46], [0.734, 10.883, 14.491], [6.532, 6.918, 16.129], [7.263, 4.036, 16.112], [4.303, 3.745, 16.178], [3.598, 11.291, 16.253], [0.736, 2.611, 16.233], [1.406, 8.126, 16.245], [7.232, 12.411, 16.273], [5.014, 1.14, 16.239], [4.364, 8.488, 16.272], [1.997, 5.494, 16.245], [1.44, 12.855, 16.249], [7.792, 9.764, 16.308], [8.129, 8.016, 18.152], [2.348, 3.695, 18.144], [5.223, 12.418, 18.154], [2.868, 9.429, 18.179], [5.808, 5.07, 18.113], [8.698, 0.72, 18.137], [0.015, 5.386, 18.117], [2.956, 1.056, 18.152], [5.839, 9.791, 18.205], [3.611, 6.575, 18.163], [6.552, 2.26, 18.148], [0.696, 10.965, 18.165], [1.364, 8.118, 20.088], [4.301, 3.772, 20.062], [7.208, 12.485, 20.056], [6.518, 6.934, 20.073], [0.717, 2.594, 20.059], [3.61, 11.308, 20.073], [7.277, 4.122, 20.062], [1.457, 12.858, 20.056], [4.346, 8.446, 20.091], [1.977, 5.492, 20.075], [4.934, 1.146, 20.066], [7.823, 9.847, 20.088], [8.128, 8.035, 21.998], [2.325, 3.694, 21.99], [5.232, 12.429, 21.964], [2.855, 9.436, 21.988], [5.77, 5.084, 22.008], [8.697, 0.725, 21.964], [0.025, 5.414, 21.997], [2.946, 1.071, 21.972], [5.834, 9.787, 21.985], [3.584, 6.583, 22.013], [6.535, 2.264, 21.99], [0.698, 10.984, 21.974], [1.367, 8.136, 23.927], [4.274, 3.781, 23.929], [7.21, 12.513, 23.859], [6.514, 6.949, 23.935], [0.696, 2.601, 23.906], [3.61, 11.321, 23.877], [7.273, 4.147, 23.937], [1.448, 12.862, 23.889], [4.332, 8.455, 23.916], [1.977, 5.502, 23.99], [4.91, 1.159, 23.889], [7.808, 9.866, 23.888]]}}], "notes_on_the_results": {"notes": ["in cell 1 the two interfaces together are rich in the semiconductor's anions, as the search could choose among a face's endings and add atoms; a real contact with fewer to draw on could have another barrier", "the search could add or remove atoms at the chemical potentials given, as if from a reservoir, and the interface energy includes what that gained; had the two crystals been their only source, with pure elements left over, the same cells would give 1.33 J/m², or less if those elements reacted in turn"]}, "run_times": ["structure search with the learned potential PET-MAD, 2 runs (158 to 196 atoms): 779 to 826 s each on 16 vCPUs (AMD EPYC).", "r²SCAN relaxation in our DFT code (158 atoms): 230 s on 16 vCPUs (AMD EPYC).", "r²SCAN single point in our DFT code (158 atoms): 557 s on 60 vCPUs (AMD EPYC).", "r²SCAN relaxation in our DFT code (196 atoms): 317 s on 60 vCPUs (Intel Xeon).", "r²SCAN single point in our DFT code (196 atoms): 174 s on 60 vCPUs (AMD EPYC)."]}